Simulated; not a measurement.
{"formula": "Co3Pd2Ga8", "space_group": "Cmmm", "property": "Bader charges", "method": {"name": "r²SCAN, with Bader's analysis of the density", "program": "our DFT code", "known_error": "In our tests on over 100 crystals, our DFT code's and VASP's mean charges of an element differed by 0.01 e in the median, and by about 0.3 e at most, in perchlorates, where our DFT code's match a calculation with all the electrons."}, "notes": ["Sites are numbered by element in the order of the structure's list, and are given only where an element's atoms differ by 0.05 e or more.", "A Bader charge is not an oxidation state: in a salt it's usually smaller, and in an alloy it also counts how the atoms share the space.", "Our own script averages the atoms' charges, and gives any maximum of the density on a bond between two like atoms of a non-metal or metalloid to those atoms.", "Electrons between the atoms, as in an electride, count as an atom's unless the density has a maximum there.", "The remaining notes are on the crystal's structure and ground state.", "r²SCAN puts the magnetic metals Cr, Fe and Co too low in energy beside many of their compounds, so one that has been made can seem unstable, most of all where that element is among its competing phases."], "caution": "The crystal's structure or ground state is in some doubt; see the notes after the results.", "structure": {"cell": {"a": 8.035, "b": 11.83, "c": 4.043}, "sites": [["Co", "2a", 0, 0, 0], ["Co", "4h", 0.2406, 0, 0.5], ["Pd", "4i", 0, 0.2458, 0], ["Ga", "4j", 0, 0.1209, 0.5], ["Ga", "4j", 0, 0.3884, 0.5], ["Ga", "8p", 0.2378, 0.3857, 0]], "relaxed_in": "r²SCAN", "starting_structure": "a calculated one from the Alexandria database"}, "values": {"mean_charges_e": {"Co": -0.46, "Pd": -0.83, "Ga": 0.38}, "charges_of_unlike_sites_e": {"Co1": -0.19, "Co2": -0.59}, "mean_basin_volumes_Å3": {"Co": 12.9, "Pd": 19.6, "Ga": 14.3}}, "ground_state": {"method": "r²SCAN", "program": "our DFT code", "energy_above_hull_meV_per_atom": 53, "magnetic_order": "ferrimagnetic", "kind_of_order_is_decided_in_this_method": false}, "notes_on_the_results": {"notes": ["The remaining notes are on the crystal's structure and ground state.", "DFT often gives a metal weak moments that the real one lacks, so this one's may not be real."]}, "run_times": {"this_property": ["Our DFT code, r²SCAN single point with Bader charges (13 atoms, 432 k-points, spin-polarised): 58 s on 16 vCPUs (AMD EPYC)."]}}